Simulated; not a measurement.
{"material": "amorphous Si oxynitride with 29% N", "nominal_atomic_percent": {"N": 18.44, "O": 45.15, "Si": 36.41}, "how_its_cells_were_made": "The learned potential PET-MAD-S 1.6 cooled 6 melts of about 98 atoms (starting temperature 4100 to 4400 K) at 90 to 96 K/ps, with its pressure corrected to DFT's, to 45% of their starting temperature, and then to 300 K in a few ps. VASP, in r²SCAN+rVV10 without spin, then relaxed each glass's atoms and volume at 0 K. Springs kept the hot anions from pairing. So fast a quench leaves more disorder than a real glass has, and the composition may really crystallise or unmix.", "cell": "Number 5 of 6. One cell's values scatter about the glass's.", "atoms_in_the_cell": {"N": 18, "O": 43, "Si": 35}, "structure": {"method": "A learned potential's quench, last relaxed in r²SCAN+rVV10 by our DFT code.", "cubic_cell_side_angstrom": 11.141, "positions_angstrom": {"N": [[3.96, 10.84, 7.92], [9.23, 10.36, 10.35], [6.62, 6.98, 2.22], [6.35, 4.23, 1.24], [9.41, 6.59, 3.34], [5.93, 6.12, 10.76], [0.14, 10.98, 4.63], [7.41, 8.71, 10.69], [5.35, 10.29, 3.2], [11.05, 3.72, 7.72], [5.51, 2.3, 3.31], [7.91, 8.94, 3.64], [6.77, 3.57, 5.51], [2.55, 9.35, 3.44], [5.22, 1.15, 5.5], [0.34, 8.56, 2.77], [10.34, 10.3, 7.41], [9.63, 4.01, 5.08]], "O": [[0.71, 8.64, 5.57], [9.2, 8.1, 1.41], [2.31, 4.6, 3.2], [2.58, 0.71, 5.89], [8.58, 10.51, 5.57], [4.68, 7.8, 4.49], [5.31, 8.62, 9.37], [1.88, 9.85, 0.8], [4.51, 1.91, 9.3], [8.91, 1.6, 6.11], [8.26, 4.95, 10.2], [10.15, 7.78, 10.24], [1.42, 4.38, 5.62], [2.78, 0.31, 10.29], [0.19, 1.42, 6.44], [7.88, 6.07, 5.27], [5.57, 6.08, 6.32], [4.22, 8.11, 7.18], [1.09, 6.4, 9.94], [11.13, 6.28, 1.24], [7.42, 10.58, 1.28], [4.12, 9.92, 5.48], [3.82, 3.21, 1.53], [2.82, 8.95, 9.47], [7.38, 6.98, 8.71], [3.89, 3.61, 5.13], [6.69, 0.39, 9.92], [7.72, 4.76, 7.54], [2.02, 1.84, 8.3], [9.31, 8.17, 6.06], [2.26, 7.42, 1.12], [6.67, 8.58, 6.08], [0.29, 7.89, 7.92], [1.63, 2.26, 4.17], [10.63, 1.28, 8.97], [4.24, 5.78, 1.93], [0.56, 10.1, 9.72], [5.64, 1.66, 0.68], [9.87, 5.98, 8.5], [2.12, 4.87, 0.58], [7.36, 0.48, 3.6], [6.54, 3.19, 9.88], [10.65, 6.0, 5.85]], "Si": [[3.13, 4.62, 1.81], [5.83, 1.77, 10.22], [4.04, 0.15, 6.26], [8.01, 7.49, 2.75], [7.08, 10.21, 2.82], [5.4, 2.88, 1.72], [5.28, 7.69, 6.01], [5.76, 0.7, 3.89], [5.28, 2.8, 4.94], [10.71, 8.73, 6.75], [7.53, 10.45, 10.78], [8.41, 2.98, 5.56], [3.26, 0.97, 8.91], [8.08, 9.01, 5.37], [6.42, 7.57, 9.92], [2.35, 3.7, 4.53], [8.34, 5.67, 8.75], [10.4, 10.81, 9.1], [9.08, 8.7, 10.94], [2.01, 10.04, 10.36], [0.88, 9.45, 4.18], [4.18, 9.29, 4.01], [10.48, 7.33, 2.26], [1.21, 1.06, 5.17], [4.08, 9.13, 8.45], [6.89, 5.18, 6.2], [1.87, 8.75, 1.97], [0.43, 2.2, 7.98], [9.41, 5.75, 4.82], [1.37, 6.26, 0.38], [9.93, 0.2, 6.02], [5.76, 5.91, 1.37], [6.77, 4.55, 10.75], [10.97, 6.96, 9.12], [11.06, 4.43, 6.25]]}}, "density": {"method": "The volume that VASP's r²SCAN+rVV10 gave after the learned potential's quench.", "known_error": "It was 4% from the measured density (root mean square) in 45 oxide glasses and dense films.", "caution": "Some of these results are doubtful; see the notes after them.", "g_per_cm3": 2.31, "notes_on_the_results": {"caution": ["In this cell, 8.1% of the volume lies over 2.2 Å from any atom, where another cell of this glass has 2%. Such holes can put the density, the conductivity and the dielectric constants far under a dense film's."]}}, "thermal_conductivity": {"method": "Calculated by the harmonic theory of Allen and Feldman, in r²SCAN+rVV10 without spin, by our plane-wave PAW DFT code. That relaxed the cell's atoms again at its volume, to 0.003 eV/Å, and found its force constants by perturbation theory, at 500 eV and Γ. They were interpolated to 4×4×4 wavevectors, with the long-ranged forces of the Born charges. A mode's diffusivity sums its couplings to the others by the heat flux, and we gave that sum's delta function a Gaussian's standard deviation of 1.7 meV, which is four spacings of the lower half of the modes. The modes have Bose–Einstein statistics, and the structure is frozen at every temperature. Anharmonicity, the long free paths of sound waves, any electrons' heat and a film's interfaces are left out.", "known_error": "It usually reads low, and it failed its check on films. For about 55 bulk oxide glasses at room temperature, it gave a median 0.8 of the measured value, and 0.65 to 1.1 for eight in ten. About a quarter of those were measured as diffusivities, which we multiplied by our own heat capacities. For 19 oxide and nitride films the median was 0.8 too, but that range was 0.5 to 1.6, and it predicted the changes between one laboratory's films no better than assuming none. In–Zn and In–Ga–Zn oxides read 0.45 to 0.75, and no oxide of Hf or Zr could be checked. Other temperatures are nearly unchecked, and the cold values can be much lower still, as Si₃N₄'s was at 100 K.", "at_300_k_w_per_m_k": 0.927, "along_x_y_and_z_at_300_k_w_per_m_k": [0.954, 0.874, 0.954], "by_temperature_w_per_m_k": {"100 K": 0.411, "150 K": 0.603, "200 K": 0.743, "250 K": 0.847, "300 K": 0.927, "400 K": 1.04, "500 K": 1.11, "600 K": 1.15}}, "dielectric_response": {"method": "Perturbation theory in r²SCAN+rVV10 by our DFT code, on a shifted 2×2×2 mesh, with the ions' part from the harmonic modes at Γ. One soft mode can dominate that part in a cell.", "known_error": "These weren't themselves checked against measurements. In 356 oxide cells both constants were a median 2% above those of a method in VASP, whose static constant erred by about 25% against measured oxides. That one was 1.6 to 1.8 times too high for five of nine films with much La or Zr, and only 0.4 to 0.6 of the four highest measured constants, those of Nb₂O₅, SrTa₂O₆, LaLuO₃ and a bismuth borate.", "electronic_dielectric_constant": 2.52, "static_dielectric_constant": 4.78, "mean_born_charges_e": {"N": -2.02, "O": -1.71, "Si": 3.14}}, "run_times": ["r²SCAN+rVV10 relaxation, perturbation theory with a field and Allen–Feldman sums in our DFT code (96 atoms): 343 s on 16 vCPUs (AMD EPYC)."]}